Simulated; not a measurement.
{"formula": "FeSbS", "space_group": "P2_1/c", "property": "band gap", "method": {"name": "HSE06, without phonons or spin–orbit coupling, but for the values that name the coupling", "program": "dft", "known_error": "In our tests on eight compounds of Cr, Fe, Co or Ni without moments, HSE06's gap was always wider than the measured one, by 0.5 to 2.3 eV, about as much as it lay above plain r²SCAN's."}, "notes": ["If this gap lies between the filled and the empty d levels of Fe, HSE06 may overstate it, since in pyrite it sets such levels over 1 eV farther apart than GW does (Zhang and Jiang, 2021, Front. Chem. 9, 747972).", "HSE06's band edges were sought on its k-mesh, at points where the ground state's bands lie at or near their edges, and where its own levels pointed to a narrower gap. So a place that symmetry doesn't fix is usually taken from those bands, and is only rough.", "The change that spin–orbit coupling makes to the gap is from HSE06 made self-consistent with it.", "Coordinates of k are in the reciprocal axes of the conventional cell."], "values": {"band_gap_eV": 1.31, "gap_type": "indirect", "valence_top_at": "zone-boundary point k = (0.5, 0.5, −0.5)", "conduction_bottom_at": "near k = (0.16, 0.32, 0.15)", "least_direct_gap_eV": 1.67, "least_direct_gap_at": "zone-boundary point k = (0.5, 0.5, −0.5)", "band_gap_with_spin_orbit_eV": 1.29, "least_direct_gap_with_spin_orbit_eV": 1.63}, "structure": {"cell": {"a": 6.018, "b": 5.908, "c": 5.996, "beta": 112.19}, "sites": [["Fe", "4e", 0.1986, 0.0169, 0.1972], ["Sb", "4e", 0.3527, 0.6319, 0.1305], ["S", "4e", 0.1415, 0.137, 0.8288]], "relaxed_in": "r²SCAN", "starting_structure": "a measured one from the Crystallography Open Database"}, "ground_state": {"method": "r²SCAN", "program": "dft", "energy_above_hull_meV_per_atom": 114, "band_gap_eV": 0.84, "band_gap_with_spin_orbit_eV": 0.84, "magnetic_order": "none"}, "run_times": {"this_property": ["HSE06 single point with band energies, 2 runs (12 atoms): 9 s (3×3×3 k-mesh, bands at 3 k-points) and 42 s (80 k-points, bands at 4 k-points) on 16 vCPUs (AMD EPYC).", "HSE06 single point (12 atoms, 80 k-points): 57 s on 16 vCPUs (AMD EPYC).", "HSE06+SOC single point with band energies (12 atoms, 3×3×3 k-mesh, bands at 3 k-points): 1.7 min on 16 vCPUs (AMD EPYC).", "Together these used 56 vCPU-minutes."]}}